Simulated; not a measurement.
{"formula": "KCaMnCl6", "space_group": "C2/c", "property": "magnetic ground state among collinear orders", "method": {"name": "r²SCAN+U+rVV10 (U = 1.7 eV on Mn)", "program": "dft", "known_error": "On oxides and halides with a U in our tests, it told rightly whether a magnet has a net moment or is an antiferromagnet in 158 of 184, missed measured ordered moments by 0.3 μB on average, and gave an order to 10 of 11 that really have none. Its competing phases and elements may have used any of our builds. Put on one zero, their energies agreed within 0.13 meV per atom in nine of ten, but about one magnetic run in fifty ended in another state."}, "notes": ["The moments are spins alone, and a site's is that within a sphere whose radius is about 0.4 of its atom's shortest bond.", "A label such as Cl2 counts that element's sites, in the structure's order.", "In our tests on five chlorides and bromides, the gap in r²SCAN with a U was up to 1.5 eV too narrow."], "caution": "Some of these results are doubtful; see the notes after them.", "structure": {"cell": {"a": 6.948, "b": 11.243, "c": 12.984, "beta": 92.86}, "sites": [["K", "4a", 0, 0, 0], ["Ca", "4e", 0, 0.3204, 0.25], ["Mn", "4e", 0, 0.6653, 0.25], ["Cl", "8f", 0.1308, 0.4824, 0.8575], ["Cl", "8f", 0.1603, 0.1919, 0.8527], ["Cl", "8f", 0.2113, 0.1733, 0.3673]], "relaxed_in": "r²SCAN+U+rVV10 (U = 1.7 eV on Mn)", "starting_structure": "a calculated one from the Alexandria database"}, "values": {"magnetic_order": "ferromagnetic", "kind_of_order_is_decided_in_this_method": false, "net_moment_μB_per_formula_unit": 4.0, "magnetisation_T": 0.18, "site_moments_μB": {"Mn": 3.79, "Cl2": -0.04, "Cl3": 0.05, "Cl1": -0.05}, "list_of_orders": [{"order": "parallel spins", "energy_meV_per_magnetic_atom": 0}, {"order": "spins opposed in none of the Mn–Mn pairs at 6.61 Å, half at 7.46 Å and half at 7.48 Å", "energy_meV_per_magnetic_atom": 0.0}, {"order": "spins opposed in none of the Mn–Mn pairs at 6.61 Å, all at 7.46 Å and all at 7.48 Å", "energy_meV_per_magnetic_atom": 0.1}, {"order": "spins opposed in half of the Mn–Mn pairs at 6.61 Å, none at 7.46 Å and half at 7.48 Å", "energy_meV_per_magnetic_atom": 0.1}, {"order": "spins opposed in all of the Mn–Mn pairs at 6.61 Å, all at 7.46 Å and none at 7.48 Å", "energy_meV_per_magnetic_atom": 0.6}]}, "ground_state": {"method": "r²SCAN+U+rVV10", "program": "dft", "energy_above_hull_meV_per_atom": 53}, "notes_on_the_results": {"notes": ["By their coarse meshes of k-points, the list's energies can be several meV off.", "The lowest orders that were compared lie within 1 meV per magnetic atom of each other, so in this method the crystal would order only below about 10 K, if at all, unless other pairs of spins couple more strongly.", "The crystal's relaxation began in space group P-31c with 18 atoms in the primitive cell, and didn't keep that symmetry.", "The magnetic order is undecided, since the lowest states are too close to rank with confidence. One of them has opposed spins and no net moment, and the values are for another.", "This is the lowest state found from ten collinear starts. The list's distances and energies, per Mn, are from rougher runs with fewer k-points, on the structure relaxed from parallel spins. The gap depends on the order: in r²SCAN+U+rVV10 and on the same k-points, another state, with opposed spins and no net moment, has a gap that is 0.07 eV wider. The list leaves out further states, from +0.2 up.", "The electrons with a U may settle in several states, and this is the lowest that a search found in this cell. A run that starts from free atoms' orbitals, with high parallel spins, ends instead in a metal. That lies 3 meV per atom above the lowest state that a search of the orbitals finds, with both on a starting guess that a learned potential had relaxed and DFT hadn't."]}}